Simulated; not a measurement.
{"formula": "La8CoIrAu2", "space_group": "P2/m", "property": "Mössbauer parameters", "of": {"nucleus": "193Ir"}, "method": {"name": "r²SCAN", "program": "dft", "known_error": "These runs use's own PAW data, which differ from the ground state's."}, "notes": ["Spin–orbit coupling is left out, which can move the gradients at and beside Ir and Au. In our tests it moved some heavy elements' by next to nothing, and Bi's in Bi₂Se₃ by over half.", "The remaining notes are on the crystal's structure and ground state.", "r²SCAN puts the magnetic metals Cr, Fe and Co too low in energy beside many of their compounds, so one that has been made can seem unstable, most of all where that element is among its competing phases."], "caution": "The crystal's structure or ground state is in some doubt; see the notes after the results.", "values": {"sites": {"Ir": {"isomer_shift_mm_per_s": 3.21, "quadrupole_splitting_mm_per_s": 6.79, "Vzz_1e21_V_per_m2": 42.2, "asymmetry": 0.51, "Vzz_axis": "towards a neighbouring La"}}}, "structure": {"cell": {"a": 5.686, "b": 9.525, "c": 7.821, "beta": 116}, "sites": [["La", "2m", 0.2046, 0, 0.7775], ["La", "2n", 0.233, 0.5, 0.763], ["La", "4o", 0.2875, 0.2482, 0.2276], ["Co", "1a", 0, 0, 0], ["Ir", "1b", 0, 0.5, 0], ["Au", "2k", 0, 0.249, 0.5]], "relaxed_in": "r²SCAN", "starting_structure": "a calculated one from the Alexandria database"}, "ground_state": {"method": "r²SCAN", "program": "dft", "energy_above_hull_meV_per_atom": 91, "magnetic_order": "none"}, "notes_on_the_results": {"notes": ["The parameters are for atoms at rest. Velocities are for the γ ray of 73 keV. The splitting has the sign of eQVzz, for the ground level's tabulated quadrupole moment Q of +751 mb (Stone, IAEA, INDC(NDS)-0833, 2021).", "By Löwdin's projections in the DFT code, Ir's d orbitals hold 8.02 electrons, and dxy + dx²−y² − (dxz + dyz)/2 − dz² is +0.10, with z along the axis of Vzz. These counts move charge from anions to cations, so they compare only between sites with like neighbours, and to about 0.03 electron. A positive imbalance makes Vzz more positive, but uneven p orbitals, which aren't counted, often outweigh it.", "The isomer shift is against Ir metal, from the density at the nucleus by a straight line that is fitted to the measured shifts of 7 sites. So few sites make the known error itself unsure, and five of them are complex ions, which we calculated in salts of our own choice.", "The remaining notes are on the crystal's structure and ground state.", "The crystal's relaxation moved far from the starting structure."]}, "run_times": {"this_property": ["r²SCAN single point with electric field gradients (12 atoms, 528 k-points): 82 s on 16 vCPUs (Intel Xeon).", "r²SCAN single point with electric field gradients on a coarser k-mesh as a check (12 atoms, 240 k-points): 1.9 min on 4 vCPUs (Intel Xeon).", "r²SCAN single point (12 atoms, 240 k-points): 63 s on 16 vCPUs (Intel Xeon).", "Together these used 46 vCPU-minutes."]}}